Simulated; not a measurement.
{"formula": "NiIr4ZnGa2", "space_group": "P4/mmm", "property": "relaxed structure and formation energy", "method": {"name": "r²SCAN", "program": "our DFT code", "known_error": "On magnetic metals in our tests, it missed measured formation enthalpies by 0.08 eV per atom and volumes by 2% on average. Its competing phases and elements may have used any of our builds. Put on one zero, their energies agreed within 0.13 meV per atom in nine of ten, but about one magnetic run in fifty ended in another state."}, "notes": ["A learned potential took the relaxation's first steps, and DFT finished it. No distortion of lower symmetry was looked for, except any that an order of spins or orbitals brings, so the crystal may be unstable against one.", "The values with spin–orbit coupling rest on a further run, with no atom moved and the spins started along c. All the others leave it out. In our tests on six compounds, our DFT code and VASP differed by 0.01 eV per atom on average in the coupling's effect on the formation energy.", "The hull is built from a list of measured and predicted phases of these elements, in the same method. Most of those were relaxed by a learned potential and then loosely by DFT, which in a few left the potential's cell as it was.", "In our tests the cohesive energies of 22 transition metals missed by 0.4 eV per atom on average, and a compound carries its elements' errors in proportion.", "The states at the Fermi level are averaged over about 0.1 eV.", "A label such as Ga1 counts that element's sites, in the structure's order.", "Our list of phases has no other structure of this formula, so none was compared.", "r²SCAN can give a metal moments that are too large, or that the real one lacks, and can choose the wrong order."], "values": {"formation_energy_eV_per_atom": -0.312, "energy_above_hull_meV_per_atom": 19, "cohesive_energy_eV_per_atom": 5.35, "band_gap_eV": 0.0, "states_at_fermi_level_per_eV_per_atom": 0.38, "unenhanced_sommerfeld_coefficient_mJ_per_K2_per_mol_of_atoms": 0.89, "density_g_per_cm3": 15.98, "volume_Å3_per_atom": 13.41, "magnetic_order": "ferromagnetic", "kind_of_order_is_decided_in_this_method": true, "net_moment_μB_per_formula_unit": 2.05, "formation_energy_with_spin_orbit_eV_per_atom": -0.289, "band_gap_with_spin_orbit_eV": 0.0, "states_at_fermi_level_with_spin_orbit_per_eV_per_atom": 0.4, "dimensions_of_bonding": 3, "is_polar": false, "nearest_neighbours_Å": {"Ir–Ga": 2.58, "Ni–Ir": 2.58, "Ir–Zn": 2.61}, "neighbours": {"Ni": "8 Ir at 2.58 Å and 6 Ga (2 at 2.99 and 4 at 3.00 Å)", "Ir": "2 Ni at 2.58 Å, 4 Ga (2 at 2.58 and 2 at 2.61 Å), 2 Zn at 2.61 Å and 6 Ir (1 at 2.93, 4 at 3.00 and 1 at 3.04 Å)", "Zn": "8 Ir at 2.61 Å and 6 Ga (2 at 2.99 and 4 at 3.00 Å)", "Ga1": "8 Ir at 2.61 Å, 2 Ni at 2.99 Å and 4 Zn at 3.00 Å", "Ga2": "8 Ir at 2.58 Å, 2 Zn at 2.99 Å and 4 Ni at 3.00 Å"}, "lowest_mixture_of_other_formulas": [{"formula": "Ir4ZnGa3", "space_group": "P4/mmm", "share_of_atoms": 0.333, "formation_energy_eV_per_atom": -0.448, "structure_is_from": "Alexandria"}, {"formula": "Ir2ZnGa", "space_group": "Fm-3m", "share_of_atoms": 0.333, "formation_energy_eV_per_atom": -0.406, "structure_is_from": "the Materials Project"}, {"formula": "Ni3Ga", "space_group": "Pm-3m", "share_of_atoms": 0.167, "formation_energy_eV_per_atom": -0.278, "structure_is_from": "the Materials Project"}, {"formula": "Ir", "share_of_atoms": 0.167}], "energy_above_that_mixture_meV_per_atom": 19}, "structure": {"cell": {"a": 4.238, "c": 5.974}, "sites": [["Ni", "1a", 0, 0, 0], ["Ir", "4i", 0, 0.5, 0.2454], ["Zn", "1d", 0.5, 0.5, 0.5], ["Ga", "1b", 0, 0, 0.5], ["Ga", "1c", 0.5, 0.5, 0]], "relaxed_in": "r²SCAN", "before_relaxation": {"source": "a calculated one from the Open Quantum Materials Database", "space_group": "P4/mmm", "cell": {"a": 4.284, "c": 6.003}, "sites": [["Ni", "1a", 0, 0, 0], ["Ir", "4i", 0, 0.5, 0.2458], ["Zn", "1d", 0.5, 0.5, 0.5], ["Ga", "1b", 0, 0, 0.5], ["Ga", "1c", 0.5, 0.5, 0]]}}, "notes_on_the_results": {"notes": ["The formation energy is relative to ferromagnetic fcc Ni, fcc Ir, hcp Zn and α-Ga."]}, "run_times": {"relaxation_and_ground_state": ["The learned potential PET-OMat, first guess at the structure, which DFT may not use (8 atoms): 11 s on 4 vCPUs (AMD EPYC).", "Our DFT code, r²SCAN single point, 10 runs: from 8 s (8 atoms, 96 k-points, spin-polarised) to 32 s (8 atoms, 864 k-points, spin-polarised) on 4 vCPUs (AMD EPYC), summing to 2.6 min.", "Our DFT code, r²SCAN single point, 4 runs (spin-polarised): from 10 s (16 atoms, 150 k-points, light settings) to 16 s (16 atoms, 432 k-points) on 16 vCPUs (AMD EPYC), summing to 52 s.", "Our DFT code, r²SCAN relaxation, 4 runs (spin-polarised): from 10 s (8 atoms, 360 k-points, 5 steps) to 20 s (16 atoms, 432 k-points, 4 steps) on 16 vCPUs (AMD EPYC), summing to 52 s.", "Our DFT code, r²SCAN single point with band energies (8 atoms, 864 k-points, bands at 207 k-points, spin-polarised): 16 s on 16 vCPUs (AMD EPYC).", "Our DFT code, r²SCAN single point with density of states (8 atoms, 245 k-points, 1,960-point k-mesh for the density of states, spin-polarised): 11 s on 16 vCPUs (AMD EPYC).", "Our DFT code, r²SCAN+SOC single point with density of states (8 atoms, 245 k-points, 1,960-point k-mesh for the density of states): 35 s on 16 vCPUs (AMD EPYC).", "Together these used 56 vCPU-minutes."]}}